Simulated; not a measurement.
{"material": "A free film of polar orthorhombic (Pca2₁) HfO2 with (101) faces, 6 layers of cations thick, in a 1×2 cell, at its crystal's own lattice, with 1 × (O²⁻ added on the polarisation's positive face and O²⁻ taken off on its negative one) in the cell", "series": ["A free film of polar orthorhombic (Pca2₁) HfO2 with (101) faces, in a 1×2 cell, at its crystal's own lattice, with 1 × (O²⁻ added on the polarisation's positive face and O²⁻ taken off on its negative one) in the cell. What changes is the thickness.", "A free film of a compound in the phase polar orthorhombic (Pca2₁) with (101) faces, 6 layers of cations thick, in a 1×2 cell, at its crystal's own lattice, with 1 × (O²⁻ added on the polarisation's positive face and O²⁻ taken off on its negative one) in the cell. What changes is the compound."], "method": "Plane-wave PAW DFT in VASP 6.6.1, with static nuclei and a 600 eV cutoff, on a neutral periodic film of Hf24O48 with 14 Å of vacuum and a dipole correction. It was cut from the crystal's r²SCAN+rVV10 structure (indexed on a cell of 5.225, 5.015 and 5.038 Å at 90.0°, 90.0° and 90.0°), with a face of 5.015 × 14.516 Å at 90.0°. Energies are on a 2×1 k-mesh that is shifted off Γ. Levels are on a 2×1 one with Γ, which can miss a band's edge, and so are HSE06's energies, as differences from r²SCAN+rVV10's. One-shot HSE06 is HSE06's energy and levels on r²SCAN+rVV10's orbitals, without self-consistency. There is no vibrational energy, substrate or electrode. The learned potential PET-MAD, with an electrostatic term of ours, relaxed 738 arrangements of a face on 1 cut of the crystal, with the inside held, and then 30 whole films. It also relaxed 4 starts made from the forms that like films take at another thickness or strain, in a smaller cell or in a like compound. With steps from PET-MAD, r²SCAN+rVV10 relaxed 5 structures, and this is the lowest that keeps the phase. The others ended +0.09, +0.22, +0.40 and +0.49 eV from it. No larger cell was searched, and no other phase unless this film or a like one fell into it. Its cations were cut only as they can be in the face's smallest cell. Every atom was free, with no symmetry. The other functionals' values are single points on that structure and on its crystal's. By our own marks, a film keeps its phase if at most a twentieth of its middle layers' bonds break, as few are new, and as vectors they lie within 0.35 Å of the crystal's on average. A bond that moves by over 1.2 Å counts as broken.", "known_errors": ["We have no measured energy for this sort of ending.", "The crystals' ionisation energies in HSE06, one-shot or self-consistent, against 9 from photoemission on oxides and GaN: 7% off on average (our mark is 10%), and 3 are too large in size; the changes between them are 71% off (mark 50%), and 24 of 27 go the right way. This missed our marks.", "A search with twice the effort, from another seed, found a lower form, by over 0.02 J/m², in 3 of 34 films with an ending or moved ions that keep their phase. The largest gain was 0.09 J/m², or 8% of their mean surface energy.", "The records give the forms so found, but a film with no such start may have missed as much.", "In PBEsol, Quantum ESPRESSO's energies for each area differ from VASP's by 1.1% on average, in 82 of our bare films.", "On average over the 348 of our bare HfO2 films that had both, one-shot HSE06 differs from self-consistent HSE06 by 0.3% in the energy for each area, +0.05 eV (+0.6%) in the ionisation energy and +0.13 eV (+2.5%) in the gap.", "Another code, our DFT code, with its own PAW files, puts the polar, antipolar and tetragonal crystals' r²SCAN+rVV10 energies over the monoclinic's within 2.1 meV per cation of VASP's, and within 3.5%."], "doubts": ["Some of these results are doubtful; see the notes after them."], "thickness_at_the_crystal's_density_nm": 1.09, "r²SCAN+rVV10_phase": "Of the 106 bonds that its middle has as cut, it has broken 3, and it has made 2 new. As vectors they lie 0.26 Å from the crystal's. The coordination there is 6.9. So it keeps its phase.", "energies": {"about": "The film's energy over that of its crystal, for the area of its two faces, so it's their mean.", "surface_energy_J_per_m2": {"r²SCAN+rVV10": 2.138, "r²SCAN": 1.879, "PBEsol": 1.753, "LDA": 2.0, "one-shot HSE06": 1.729, "HSE06": 1.723, "spread_as_percent_of_the_main_value": 19}, "the_compound's_usual_phase": "monoclinic (P2₁/c)", "the_film's_energy_over_that_phase's_crystal_meV_per_cation": {"r²SCAN+rVV10": 854.5, "r²SCAN": 773.1, "PBEsol": 723.5, "LDA": 805.7, "one-shot HSE06": 726.6, "HSE06": 725.0}, "its_own_crystal's_part_of_that_meV_per_cation": {"r²SCAN+rVV10": 44.8, "r²SCAN": 61.7, "PBEsol": 60.0, "LDA": 48.6, "one-shot HSE06": 71.9, "HSE06": 72.4}, "energy_of_the_change_from_the_bare_film_eV": {"for": "each pair of charges", "r²SCAN+rVV10": -1.864, "r²SCAN": -1.858, "PBEsol": -1.797, "LDA": -1.763, "one-shot HSE06": -1.852, "HSE06": -1.837, "methods_agree_on_the_sign": "yes"}}, "r²SCAN+rVV10_stress": {"about": "The film's stress beyond its crystal's, as the mean of its two faces. It's positive where a face would shrink, and x is along the cell's first axis.", "surface_stress_N_per_m": {"xx": -1.92, "yy": 4.88, "xy": 0.23}}, "r²SCAN+rVV10_polarisation": {"the_crystal's_bound_charge_by_formal_charges": "1.82 e on each face of the cell (40 μC/cm²), positive on the bottom", "opposite_charge_of_the_moved_ions_e": 2, "cations'_mean_shift_against_the_anions_along_x_y_and_the_normal_A": {"in_the_crystal": [0.0, -0.199, -0.207], "in_the_film's_middle": [-0.013, -0.239, -0.217]}, "about_that_shift": "The film's is the crystal's, plus the mean change in each middle cation's offset from the centre of the 8 anions that are its nearest in the unstrained crystal.", "that_shift_in_the_middle_along_the_crystal's_as_percent_of_it": 112}, "levels_eV": {"the_top's_vacuum_over_the_bottom's": {"r²SCAN+rVV10": -0.27, "r²SCAN": -0.27, "PBEsol": -0.25, "LDA": -0.24, "HSE06": -0.31}, "about_the_edges": "Against the vacuum beside each face. The film's own edges are its last filled and first empty levels, wherever in the film they lie. The crystal's edges are those of the bulk, placed by the mean potential at the middle layers' cations, so they leave out surface states and confinement.", "the_film's_own_edges": {"r²SCAN+rVV10": {"top": {"ionisation_energy": 6.14, "electron_affinity": 2.16}, "bottom": {"ionisation_energy": 6.41, "electron_affinity": 2.43}, "gap": 3.98}, "one-shot HSE06": {"top": {"ionisation_energy": 6.91, "electron_affinity": 1.71}, "bottom": {"ionisation_energy": 7.18, "electron_affinity": 1.98}, "gap": 5.2}, "HSE06": {"top": {"ionisation_energy": 6.85, "electron_affinity": 1.78}, "bottom": {"ionisation_energy": 7.15, "electron_affinity": 2.09}, "gap": 5.06}}, "the_crystal's_edges": {"r²SCAN+rVV10": {"top": {"ionisation_energy": 6.75, "electron_affinity": 1.83}, "bottom": {"ionisation_energy": 7.02, "electron_affinity": 2.1}, "gap": 4.91}, "one-shot HSE06": {"top": {"ionisation_energy": 7.5, "electron_affinity": 1.34}, "bottom": {"ionisation_energy": 7.77, "electron_affinity": 1.61}, "gap": 6.15}, "HSE06": {"top": {"ionisation_energy": 7.43, "electron_affinity": 1.37}, "bottom": {"ionisation_energy": 7.74, "electron_affinity": 1.68}, "gap": 6.06}}, "change_in_the_crystal's_ionisation_energy_from_the_bare_film_as_the_faces'_mean": {"r²SCAN+rVV10": 0.15, "one-shot HSE06": 0.14, "HSE06": 0.15, "methods_agree_on_the_sign": "yes"}}, "r²SCAN+rVV10_structure": {"about": "Coordinations are Hoppe's effective ones, with their weighted bond lengths. An anion's charge is Bader's, with its hydrogens'. A face's anions are those down to 1.2 Å under its outer layer of cations.", "space_group_within_0.05_A": "P1", "its_cut_leaves_two_like_faces": false, "the_crystal": {"coordination": 6.8, "bond_A": 2.131, "bader_charge_e": 2.66, "anions": ["8 O on 3 cations at 2.10 Å, -1.32 e", "8 O on 4 cations at 2.17 Å, -1.34 e"]}, "layers_of_cations_from_the_top": {"coordination": [5.0, 6.3, 6.8, 7.0, 6.4, 4.9], "bond_A": [2.06, 2.118, 2.132, 2.142, 2.121, 2.042], "bader_charge_e": [2.58, 2.65, 2.66, 2.65, 2.64, 2.57]}, "spacings_between_them_A": [1.686, 1.844, 1.769, 1.9, 1.593], "their_changes_from_the_crystal's_percent": [-7.0, 1.7, -2.4, 4.8, -12.2], "each_face's_anions_and_any_foreign_ones_inside": {"top": ["3 O on 2 cations at 2.01 Å, -1.27 e", "6 O on 3 cations at 2.12 Å, -1.31 e"], "bottom": ["4 O on 2 cations at 1.99 Å, -1.26 e", "5 O on 3 cations at 2.11 Å, -1.31 e"]}, "cell_A": [[5.015, 0.0, 0.0], [0.0, 14.516, 0.0], [0.0, 0.0, 24.9]], "fractional_positions": {"O": "0.8860 0.7392 0.7179; 0.6960 0.2611 0.7033; 0.5007 0.4950 0.6877; 0.5855 0.9960 0.6874; 0.0884 0.0719 0.6817; 0.4524 0.7528 0.6783; 0.9805 0.5198 0.6762; 0.0637 0.8753 0.6466; 0.1023 0.3572 0.6388; 0.4464 0.6195 0.6121; 0.4566 0.1348 0.6115; 0.9258 0.6769 0.6115; 0.5338 0.8820 0.6097; 0.9198 0.1885 0.6057; 0.5517 0.3748 0.6039; 0.9362 0.0062 0.5734; 0.9285 0.4963 0.5672; 0.5405 0.7515 0.5439; 0.0757 0.8204 0.5418; 0.4660 0.0133 0.5386; 0.4561 0.5068 0.5329; 0.5549 0.2537 0.5277; 0.0728 0.3161 0.5245; 0.1167 0.1421 0.5093; 0.0697 0.6347 0.5017; 0.4617 0.8836 0.4731; 0.5342 0.6433 0.4653; 0.9140 0.9575 0.4648; 0.4478 0.3824 0.4578; 0.9097 0.4565 0.4576; 0.5894 0.1285 0.4552; 0.8917 0.7760 0.4444; 0.1239 0.1230 0.4098; 0.9971 0.2952 0.4051; 0.5255 0.5248 0.3937; 0.4144 0.7753 0.3932; 0.3997 0.9690 0.3914; 0.0814 0.5996 0.3913; 0.5027 0.2632 0.3823; 0.8747 0.9963 0.3519; 0.8897 0.7882 0.3468; 0.9969 0.4286 0.3359; 0.5402 0.6503 0.3232; 0.4745 0.4068 0.3164; 0.4788 0.1088 0.3147; 0.9610 0.2039 0.3100; 0.3228 0.8813 0.2886; 0.0970 0.6374 0.2821", "Hf": "0.7208 0.8587 0.6838; 0.7263 0.6350 0.6782; 0.7531 0.3889 0.6739; 0.7476 0.1327 0.6732; 0.2669 0.9991 0.6230; 0.2576 0.4920 0.6188; 0.2620 0.7588 0.6079; 0.2537 0.2586 0.5886; 0.7236 0.6196 0.5432; 0.7409 0.1219 0.5391; 0.7324 0.8917 0.5359; 0.7287 0.3919 0.5237; 0.2623 0.7573 0.4748; 0.2686 0.0231 0.4644; 0.2595 0.5251 0.4606; 0.2822 0.2395 0.4580; 0.7306 0.8855 0.4010; 0.7299 0.6677 0.3928; 0.7017 0.3970 0.3889; 0.7596 0.1423 0.3698; 0.1965 0.3036 0.3334; 0.2700 0.5396 0.3249; 0.2477 0.0022 0.3224; 0.2449 0.7544 0.3160"}}, "notes_on_the_results": {"doubts": ["The bare film that its change counts from is only metastable, 0.08 J/m² over one that has left the phase, in r²SCAN+rVV10."]}, "run_times": ["a crystal's r²SCAN+rVV10 relaxation in VASP, with steps from PET-MAD, 6 runs (12 atoms): 264 to 519 s each on 8 vCPUs (AMD EPYC).", "a search of the faces with the learned potential PET-MAD, 5 runs (36 to 72 atoms): 205 to 902 s each on 16 vCPUs (AMD EPYC).", "a film's r²SCAN+rVV10 relaxation in VASP, with steps from PET-MAD, 8 runs (36 to 72 atoms): 442 to 1,482 s each on 16 vCPUs (AMD EPYC, Intel Xeon).", "relaxations with the learned potential PET-MAD, 5 runs (36 to 72 atoms): 40 to 51 s each on 8 vCPUs (AMD EPYC, Intel Xeon).", "a film's single points in VASP, in r²SCAN+rVV10, r²SCAN, PBEsol and the LDA, with Bader's charges by critic2, 2 runs (36 to 72 atoms): 428 to 2,817 s each on 16 vCPUs (AMD EPYC, Intel Xeon).", "a film's one-shot HSE06 single point in VASP, after one in r²SCAN+rVV10 (72 atoms): 775 s on 32 vCPUs (Intel Xeon).", "a film's HSE06 single point in VASP, after one in r²SCAN+rVV10, 2 runs (36 to 72 atoms): 1,748 to 5,416 s each on 32 vCPUs (AMD EPYC).", "a crystal's single points in VASP, in r²SCAN+rVV10, r²SCAN, PBEsol and the LDA, with Bader's charges by critic2, 2 runs (12 to 24 atoms): 176 to 234 s each on 16 vCPUs (AMD EPYC).", "a crystal's one-shot HSE06 single point in VASP, after one in r²SCAN+rVV10 (24 atoms): 243 s on 16 vCPUs (AMD EPYC).", "a crystal's HSE06 single point in VASP, after one in r²SCAN+rVV10, 4 runs (12 to 24 atoms): 583 to 2,785 s each on 32 vCPUs (AMD EPYC).", "a crystal's single points in VASP, in r²SCAN+rVV10, r²SCAN, PBEsol and the LDA, with Bader's charges by critic2, 2 runs (12 atoms): 183 to 257 s each on 8 vCPUs (AMD EPYC).", "a crystal's one-shot HSE06 single point in VASP, after one in r²SCAN+rVV10, 3 runs (12 atoms): 124 to 227 s each on 8 vCPUs (AMD EPYC).", "a crystal's r²SCAN+rVV10 relaxation in VASP, with steps from PET-MAD, 3 runs (12 to 24 atoms): 415 to 482 s each on 16 vCPUs (AMD EPYC).", "a film's one-shot HSE06 single point in VASP, after one in r²SCAN+rVV10 (36 atoms): 407 s on 16 vCPUs (AMD EPYC)."]}